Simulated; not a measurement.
{"formula": "Zn4AsNCl2", "space_group": "I-4", "property": "band gap", "method": {"name": "HSE06, without phonons or spin–orbit coupling, but for the values that name the coupling", "program": "dft", "known_error": "In our tests on 150 semiconductors to which it gave 1 to 4 eV, HSE06 missed the measured gap by 0.3 eV on average, and was up to about 1 eV too narrow in ionic ones."}, "notes": ["Coordinates of k are in the reciprocal axes of the conventional cell."], "structure": {"cell": {"a": 5.432, "c": 10.736}, "sites": [["Zn", "8g", 0.1698, 0.2851, 0.1378], ["As", "2a", 0, 0, 0], ["N", "2c", 0, 0.5, 0.25], ["Cl", "2b", 0, 0, 0.5], ["Cl", "2d", 0, 0.5, 0.75]], "relaxed_in": "r²SCAN", "starting_structure": "a calculated one from the Open Quantum Materials Database"}, "values": {"band_gap_eV": 2.34, "gap_type": "indirect", "valence_top_at": "zone-boundary point k = (0.5, 0.5, 0)", "conduction_bottom_at": "Γ", "least_direct_gap_eV": 2.45, "least_direct_gap_at": "Γ", "band_gap_with_spin_orbit_eV": 2.33}, "ground_state": {"method": "r²SCAN", "program": "dft", "energy_above_hull_meV_per_atom": 46, "band_gap_eV": 1.72, "magnetic_order": "none"}, "notes_on_the_results": {"notes": ["The gap with spin–orbit coupling is HSE06's, less the 0.01 eV that the coupling takes from the gap in r²SCAN on this structure."]}, "run_times": {"this_property": ["HSE06 single point with band energies (8 atoms, 75 k-points, bands at 5 k-points): 24 s on 16 vCPUs (Intel Xeon).", "r²SCAN+SOC single point with band energies (8 atoms, 75 k-points, with a search for the band edges over many further k-points): 24 s on 16 vCPUs (Intel Xeon).", "Together these used 13 vCPU-minutes.", "Of these, the runs added for a study of the band edges with spin–orbit coupling (methods run: r²SCAN+SOC) used 6.4 vCPU-minutes.", "A calculation may also rest on runs that weren't added for it."]}}